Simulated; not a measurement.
{"conductor": "TiAl (L10)", "space_group": "P4/mmm (123)", "shape": "a free-standing wire along [110]", "atoms_in_the_bare_cut's_repeat": "Al9Ti9", "nominal_diameter_nm_at_r²SCAN's_lattice": 1.14, "series": ["The wires of TiAl (L10) along [110]", "Conductors' bare wires of about 1.25 nm in diameter"], "about": "The ballistic conductance counts the channels that are open along the current, with the atoms at rest. It's the most that this perfect periodic structure could pass, with ideal contacts, and isn't a resistivity: a real line conducts far less once it's longer than a mean free path, and roughness can scatter its surface's states most.", "method": "Plane-wave PAW DFT in VASP, in r²SCAN, PBEsol and RPBE, at 450 eV, with the datasets Al and Ti_pv, about 11 Å of vacuum and no dipole correction. The structure is r²SCAN's, and in PBEsol and RPBE it's scaled evenly to that method's own bulk volume, without being relaxed again. The self-consistent run, which gives the work function, has a Gaussian smearing of 0.06 eV, and k-points that span 60 Å or more. In its fixed potential we took the bands and their slopes at 69 k-points in r²SCAN, on a mesh that is 3 times as fine near the Fermi level. Our own script then continued each level linearly across its cell of that mesh, found the chemical potential at 300 K, and averaged the number of open channels over the electrons' energies. The bulk's values are calculated likewise, along the same direction. The nominal diameter and cross-section are those of a cylinder that holds the conductor's atoms at the bulk's mean volume for an atom. The excess energy is at 0 K, over as much of the bulk crystal as its atoms make. 1 fΩ m² is 10⁻¹⁵ Ω m², and one quantum is 77.5 µS.", "structure_found_by": "Of the round cuts of about this diameter through the crystal, we took the one that breaks the fewest bonds for its girth and keeps near the formula, by a count of bonds and not by DFT. It keeps r²SCAN's bulk lattice along its axis, in the shortest repeat. PBEsol relaxed all its atoms, both as cut and from a shaken start with no symmetry. The shaken one ended no lower, to within 7 meV, so r²SCAN then relaxed the other. Longer repeats and other packings weren't searched, so it needn't be the lowest form, and a real wire might reconstruct or break up. r²SCAN's relaxation has 0.1 eV of smearing, and k-points that span 80 Å or more. With those it also tried a start with parallel moments and one with mixed signs. The cell is 0.802 eV lower with moments, so it was relaxed again with them. r²SCAN's final run at that structure had a largest moment of 1.43 μB and a conductance along [110] of 0.293 per fΩ m². It started from the relaxation's moments on the atoms, which needn't restart the relaxation's state. Another start ended 59 meV lower, with a largest moment of 1.38 μB and a conductance along [110] of 0.305 per fΩ m². We then relaxed it once more, from that other start, with the final run's settings, and with each stage taking the last one's density. It then lay 73 meV below the first of those two states. The results are all at this last structure, where the other methods start from its moments, and take a start from larger ones only if it ends over 3 meV lower. Another magnetic order may be lower still.", "tests": "Our sums gave free electrons' exact conductance within 1% in one, two and three dimensions, but they can miscount at a node or a small gap, usually upwards, unless the mesh there is very fine. Several metals' bulk conductances are within about 1% of those that a second code, our DFT code, gave by another method, and CoSi's and CuAl2's within 3%. A finer mesh moved most tested bulks' by at most about 1%. In six wires, of Cu, Ru, Mo, NiAl, CoSi and NbAs, a cutoff of 600 eV, 5 Å more vacuum or denser k-points in the self-consistent run moved r²SCAN's conductance by at most 1.3%, its excess energy by 0.2% and its work function by 0.09 eV (2%). Two other settings matter more. ", "lab_check": "The conductance hasn't been checked against measurements. The work functions missed our check, on 24 clean faces of ten elements, in films of 1.5 nm or more, against Derry, Kern and Worth's recommended values (as arXiv:1902.07811 quotes them). On average r²SCAN's were 0.28 eV (5.9%) off, PBEsol's 0.20 eV (4.2%) and RPBE's 0.41 eV (8.7%), mostly too low, where our mark was 5%. Their changes between faces were 38 to 43% off, against a mark of 35%, though about 89% had the right sign.", "doubts": ["Its planes and directions are indexed in the four-atom, face-centred cell.", "Some of these results are doubtful; see the notes after them."], "results": {"r²SCAN": {"ballistic_conductance_along": {"[110]": {"in_quanta_of_2e2_over_h": 4.24, "per_area_of_the_cross_section_per_fOhm_m2": 0.32, "the_bulk's_per_fOhm_m2": 0.841, "over_the_bulk's": 0.38, "quanta_with_the_chemical_potential_shifted_by_eV": {"-0.2": 6.27, "-0.1": 5.1, "+0.1": 4.8, "+0.2": 5.18}, "percent_in_the_up_spin": 53, "conductivity_over_the_bulk's_if_all_states_had_one_lifetime": 0.273}}, "density_of_states_at_the_chemical_potential_per_eV_and_atom_of_the_conductor": 0.442, "the_bulk's_density_of_states": 0.778, "work_function_eV": 4.04, "excess_energy_eV_per_atom": 0.703, "excess_energy_per_nominal_surface_J_m2": 2.01, "moments_in_the_atoms'_spheres_muB": {"least": -1.36, "most": 1.38, "sum": 2.99}}, "PBEsol": {"lengths_scaled_by": 0.9942, "ballistic_conductance_along": {"[110]": {"in_quanta_of_2e2_over_h": 7.78, "per_area_of_the_cross_section_per_fOhm_m2": 0.593, "the_bulk's_per_fOhm_m2": 0.887, "over_the_bulk's": 0.668, "quanta_with_the_chemical_potential_shifted_by_eV": {"-0.2": 7.71, "-0.1": 9.21, "+0.1": 6.36, "+0.2": 5.94}, "percent_in_the_up_spin": 49, "conductivity_over_the_bulk's_if_all_states_had_one_lifetime": 0.384}}, "density_of_states_at_the_chemical_potential_per_eV_and_atom_of_the_conductor": 0.972, "the_bulk's_density_of_states": 0.891, "work_function_eV": 4.09, "excess_energy_eV_per_atom": 0.752, "excess_energy_per_nominal_surface_J_m2": 2.17, "moments_in_the_atoms'_spheres_muB": {"least": -0.47, "most": 1.05, "sum": 2.47}}, "RPBE": {"lengths_scaled_by": 1.0112, "ballistic_conductance_along": {"[110]": {"in_quanta_of_2e2_over_h": 6.61, "per_area_of_the_cross_section_per_fOhm_m2": 0.487, "the_bulk's_per_fOhm_m2": 0.842, "over_the_bulk's": 0.578, "quanta_with_the_chemical_potential_shifted_by_eV": {"-0.2": 7.48, "-0.1": 8.07, "+0.1": 5.76, "+0.2": 5.31}, "percent_in_the_up_spin": 55, "conductivity_over_the_bulk's_if_all_states_had_one_lifetime": 0.4}}, "density_of_states_at_the_chemical_potential_per_eV_and_atom_of_the_conductor": 0.703, "the_bulk's_density_of_states": 0.905, "work_function_eV": 3.95, "excess_energy_eV_per_atom": 0.644, "excess_energy_per_nominal_surface_J_m2": 1.8, "moments_in_the_atoms'_spheres_muB": {"least": -1.21, "most": 1.25, "sum": 2.26}}}, "agreement_on_the_conductance_per_area": {"[110]": {"range_across_methods_as_percent_of_their_mean": 59, "it_is": "below the bulk's in every method"}}, "inside_the_wire": {"about": "In r²SCAN. The shares of the conductance along [110] weigh each state by its projections on the atoms' spheres, which favour d orbitals.", "a_bond_joins_atoms_of_the_ideal_cut_within_A": 3.37, "percent_of_the_bulk's_bonds_lost": 22, "mean_change_in_a_bond's_length_percent": -0.9, "widest_distance_across_between_nuclei_A": 10.8, "percent_of_atoms_that_lost_a_bond": 67, "percent_of_the_conductance_on_those": 71}, "structure_in_r²SCAN": {"repeat_A": [[2.8119, 0.0, 0.0]], "currents'_directions": {"[110]": [1.0, 0.0, 0.0]}, "atoms_A": [["Ti", 1.406, 6.208, 10.544], ["Al", 0.0, 4.776, 8.509], ["Ti", 1.406, 3.403, 10.545], ["Al", 0.0, 7.567, 8.507], ["Ti", 1.406, 6.185, 6.542], ["Al", 0.0, 4.814, 12.543], ["Al", 0.0, 1.967, 8.4], ["Ti", 1.406, 8.916, 10.499], ["Ti", 1.406, 3.456, 6.477], ["Al", 0.0, 7.655, 12.644], ["Ti", 1.406, 8.922, 6.516], ["Al", 0.0, 1.991, 12.641], ["Al", 0.0, 10.316, 8.499], ["Ti", 1.406, 0.821, 10.531], ["Ti", 1.406, 6.131, 14.517], ["Al", 0.0, 4.808, 4.51], ["Ti", 1.406, 3.487, 14.521], ["Al", 0.0, 7.578, 4.53]], "their_moments_muB": [0.7, 0.0, -0.26, -0.03, 0.2, -0.02, 0.02, 1.06, -0.95, -0.01, 0.89, 0.0, -0.01, -1.36, 1.38, 0.01, 1.37, 0.0]}, "notes_on_the_results": {"doubts": ["It has moments in r²SCAN, unlike the bulk in these runs. r²SCAN tends to overestimate a metal's moments, so they may be too large or spurious.", "In r²SCAN two starts ended in different states of the spins, and this is the lowest that we found."]}, "run_times": ["r²SCAN relaxation of a bulk crystal, in VASP (2 atoms): 24 s on 16 vCPUs (AMD EPYC).", "r²SCAN bands of a bulk crystal, in VASP (2 atoms): 629 s on 16 vCPUs (Intel Xeon).", "PBEsol relaxation of a bulk crystal, in VASP, 2 runs (2 atoms): 21 to 22 s each on 16 vCPUs (AMD EPYC).", "PBEsol bands of a bulk crystal, in VASP (2 atoms): 284 s on 16 vCPUs (AMD EPYC).", "RPBE relaxation of a bulk crystal, in VASP, 2 runs (2 atoms): 9 to 23 s each on 16 vCPUs (AMD EPYC).", "RPBE bands of a bulk crystal, in VASP (2 atoms): 62 s on 16 vCPUs (AMD EPYC).", "PBEsol relaxation of a wire, in VASP, 2 runs (18 atoms): 207 to 255 s each on 32 vCPUs (AMD EPYC).", "r²SCAN relaxation of a wire, in VASP, 2 runs (18 atoms): 1,053 to 2,838 s each on 32 vCPUs (AMD EPYC).", "r²SCAN single point of a wire, in VASP, 5 runs (18 atoms): 968 to 5,309 s each on 32 vCPUs (AMD EPYC, Intel Xeon).", "r²SCAN relaxation of a wire, in VASP, which ended unfinished, 2 runs (18 atoms): 3,564 to 4,511 s each on 32 vCPUs (Intel Xeon).", "r²SCAN bands of a wire, in VASP, 2 runs (18 atoms): 3,473 to 4,589 s each on 32 vCPUs (Intel Xeon).", "r²SCAN single point of a bulk crystal, in VASP (2 atoms): 64 s on 16 vCPUs (AMD EPYC).", "PBEsol bands of a wire, in VASP, 2 runs (18 atoms): 989 to 1,521 s each on 32 vCPUs (AMD EPYC).", "PBEsol single point of a wire, in VASP, 2 runs (18 atoms): 318 to 331 s each on 32 vCPUs (AMD EPYC, Intel Xeon).", "PBEsol single point of a bulk crystal, in VASP (2 atoms): 41 s on 16 vCPUs (AMD EPYC).", "RPBE bands of a wire, in VASP, 2 runs (18 atoms): 1,570 to 1,706 s each on 32 vCPUs (AMD EPYC).", "RPBE single point of a wire, in VASP, 2 runs (18 atoms): 306 to 371 s each on 32 vCPUs (AMD EPYC, Intel Xeon).", "RPBE single point of a bulk crystal, in VASP (2 atoms): 54 s on 16 vCPUs (AMD EPYC).", "r²SCAN relaxation and then bands of a wire, in VASP (18 atoms): 4,120 s on 32 vCPUs (Intel Xeon)."]}